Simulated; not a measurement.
{"material": "amorphous Si₂₀Te₈₀", "family": "selector and phase-change alloys", "design": {"base": "Te", "second": "Si", "second_percent": 20, "third": null, "third_percent": 0, "fourth": null, "fourth_percent": 0}, "nominal_atomic_percent": {"Si": 20.0, "Te": 80.0}, "method": "One cell of this glass, which learned potentials quenched from the melt and DFT then relaxed. One cell's values scatter about the glass's. The melts were cooled under a load, which was chosen to bring six trial glasses near their measured densities. So fast a quench leaves more disorder than a real glass has, and the composition may really crystallise or unmix. VASP then calculated the cells in r²SCAN+rVV10 at one k-point, without spin. A cell counts as relaxed if no force is over 0.15 eV/Å. A learned potential proposes how the ions follow a strain or a field, and directions in which it slides are pinned. That can leave one cell's modulus a fifth too high. The moduli are Voigt's averages, an upper bound. Neighbours are counted within 0.4 Å of the sum of their covalent radii but not across four-membered rings, and their means are over the atoms. The mean bond length averages each kind of bond's median. The formation energy is from the elements' crystals and molecules, whose runs had their own cutoff and k-meshes, with no correction. The electrons' responses are plain r²SCAN's. The spectrum is of independent electrons on a finer mesh, with the empty bands raised by HSE06's shift. Tauc's line is fitted where α is 100,000 to 400,000 per cm. The index is at 1550 nm, from that spectrum alone. The index leaves out the defects' absorption, below the Tauc gap or under 0.25 eV in r²SCAN. A nearly gapless cell's index can be a fifth from the others'.", "check_against_measurements": {"summary": "Against measurements on chalcogenide films and glasses, this method's mean error, and its root-mean-square error in a change, were: density 3% low and 4% (32 cases, and 1 with no value); Young's modulus 14% low and 20% (32 cases); index 7% high and 11% (18 cases); dielectric constant κ 4% high and 24% (8 cases, and 2 with no value); Tauc gap 22% low and 29% (27 cases). Over amorphous materials of all sorts, they were 1% high and 2% for 50 bond lengths, and 1% high and 13% for 53 coordination numbers. Between like materials the Tauc gap did no better than predicting no change. There were too few cases to judge dielectric constant κ. No formation energy or thermal conductivity was compared.", "properties": {"density": {"bar": "met", "least_change_taken_as_resolved": "10%"}, "Young's modulus": {"bar": "missed, with an error in a change of 20%, against a bar of 13% and 44% for predicting no change", "least_change_taken_as_resolved": "22%"}, "refractive index": {"bar": "missed, with an error in a change of 11%, against a bar of 3.5% and 22% for predicting no change", "least_change_taken_as_resolved": "13%"}, "mean bond length": {"bar": "missed, with an error in a change of 2.7% among films, against a bar of 2% and 22% for predicting no change", "least_change_taken_as_resolved": "4%"}, "mean coordination number": {"bar": "missed, with an error in a change of 13% (15% among films), against a bar of 10% and 69% for predicting no change", "least_change_taken_as_resolved": "17%"}}, "failed": {"Tauc gap, between like materials": "an error in a change of 29%, against a bar of 9% and 24% for predicting no change"}}, "atoms_in_the_cell": {"Si": 20, "Te": 80}, "density_g_per_cm3": 4.904, "youngs_modulus_gpa": 18.011, "mean_coordination": 2.46, "mean_bond_length_angstrom": 2.629, "formation_energy_ev_per_atom": 0.051, "refractive_index": 3.558, "tauc_gap_ev": 0.881, "bulk_modulus_gpa": 13.891, "shear_modulus_gpa": 7.014, "hse06_gap_between_levels_at_gamma_ev": 0.891, "failures": ["It gave no response to a field. Its Born charges missed their sum rule by over 0.1 e an atom, as a stalled run's can, and it is left out."], "structure_from_the_learned_potential": {"cubic_cell_side_angstrom": 15.266, "positions_angstrom": {"Si": [[7.07, 14.198, 7.177], [9.802, 12.319, 7.089], [3.425, 10.181, 8.906], [6.377, 1.583, 2.133], [5.892, 1.128, 15.113], [6.075, 6.174, 6.15], [4.851, 4.518, 0.39], [14.238, 7.689, 5.017], [5.992, 14.083, 14.504], [4.271, 6.678, 8.678], [10.73, 2.942, 15.224], [3.757, 12.34, 1.644], [13.406, 0.686, 14.064], [10.546, 3.122, 8.316], [14.805, 4.32, 4.128], [11.852, 9.586, 5.525], [12.934, 7.417, 13.567], [11.5, 8.846, 12.402], [12.496, 1.332, 5.457], [12.919, 13.076, 4.87]], "Te": [[12.736, 9.736, 10.439], [10.228, 1.324, 6.58], [3.94, 9.581, 11.264], [7.436, 4.635, 9.891], [5.323, 3.773, 2.772], [14.235, 0.521, 7.152], [5.578, 15.012, 3.712], [0.696, 11.28, 3.216], [8.436, 10.178, 10.585], [11.243, 6.545, 0.002], [12.153, 13.934, 14.737], [13.785, 11.242, 14.515], [11.919, 11.19, 3.554], [15.011, 8.535, 14.303], [8.426, 13.306, 5.193], [3.037, 11.101, 14.887], [5.288, 0.08, 11.216], [9.71, 0.82, 14.351], [3.932, 13.4, 13.171], [7.491, 2.418, 13.646], [1.157, 2.445, 3.746], [12.869, 1.883, 11.904], [9.168, 2.382, 10.335], [1.216, 2.042, 6.517], [5.144, 3.518, 11.06], [6.302, 11.332, 11.976], [9.409, 3.957, 1.855], [6.249, 12.833, 1.448], [13.103, 2.453, 0.626], [4.945, 7.395, 4.255], [0.296, 5.797, 5.999], [11.766, 12.345, 10.91], [12.269, 15.071, 3.493], [1.516, 6.028, 11.802], [0.084, 8.324, 2.819], [5.339, 8.123, 14.674], [1.597, 11.888, 8.683], [4.258, 4.69, 7.135], [6.503, 7.757, 8.098], [9.261, 7.823, 11.833], [9.739, 5.482, 7.692], [4.661, 13.482, 7.095], [6.765, 9.454, 4.15], [2.993, 6.187, 0.651], [10.496, 4.65, 13.357], [3.81, 2.491, 14.471], [12.42, 3.653, 4.558], [11.367, 0.164, 10.403], [7.594, 9.649, 15.16], [8.75, 1.519, 2.93], [0.167, 13.23, 5.213], [3.41, 10.906, 3.694], [0.624, 0.335, 13.925], [11.771, 7.257, 4.544], [0.255, 14.009, 0.891], [6.87, 1.419, 7.575], [12.674, 6.068, 9.751], [0.822, 11.651, 11.357], [4.86, 1.646, 5.69], [8.183, 4.999, 5.407], [3.144, 0.27, 9.538], [2.337, 8.096, 7.99], [14.473, 5.66, 1.946], [8.529, 13.311, 9.055], [2.703, 14.633, 1.991], [1.163, 3.988, 0.606], [9.84, 9.783, 7.05], [5.415, 10.784, 7.412], [1.274, 4.432, 9.597], [12.255, 12.966, 7.306], [4.524, 6.299, 11.216], [7.991, 13.484, 13.145], [11.158, 10.353, 14.403], [1.14, 1.848, 10.639], [6.724, 5.662, 14.432], [14.274, 13.644, 10.969], [13.024, 3.54, 8.655], [13.853, 5.423, 12.25], [8.539, 8.559, 2.218], [14.094, 9.544, 6.692]]}}, "structure_relaxed_by_dft": {"cubic_cell_side_angstrom": 15.393, "positions_angstrom": {"Si": [[7.145, 14.327, 7.166], [9.93, 12.49, 7.033], [3.669, 10.34, 8.966], [6.534, 1.671, 2.139], [6.08, 1.139, 15.252], [5.957, 6.199, 6.218], [4.766, 4.456, 0.403], [14.409, 7.821, 5.046], [6.087, 14.217, 14.642], [4.051, 6.913, 8.621], [10.914, 2.869, 0.172], [3.905, 12.519, 1.669], [13.554, 0.636, 14.15], [10.536, 3.12, 8.358], [14.961, 4.392, 4.224], [11.981, 9.718, 5.493], [13.053, 7.399, 13.8], [11.761, 8.876, 12.543], [12.647, 1.268, 5.529], [13.067, 13.181, 4.856]], "Te": [[12.962, 9.686, 10.518], [10.37, 1.296, 6.615], [4.297, 9.494, 11.311], [7.29, 4.439, 10.026], [5.467, 3.871, 2.762], [14.485, 0.321, 7.078], [5.662, 15.219, 3.7], [0.694, 11.365, 3.111], [8.682, 10.218, 10.633], [11.148, 6.64, 15.351], [12.316, 13.893, 14.621], [14.031, 11.504, 14.607], [12.118, 11.287, 3.492], [15.237, 8.346, 14.458], [8.55, 13.503, 5.169], [3.245, 11.314, 14.974], [5.168, 0.606, 11.16], [9.832, 0.707, 14.932], [3.928, 13.547, 13.415], [7.715, 2.244, 13.668], [1.213, 2.551, 3.785], [12.87, 1.855, 12.042], [9.178, 2.221, 10.328], [1.056, 2.261, 6.563], [5.43, 3.347, 11.833], [6.724, 11.402, 12.194], [9.675, 4.053, 2.026], [6.41, 12.936, 1.437], [13.291, 2.245, 0.75], [4.821, 7.447, 4.346], [0.289, 5.927, 6.096], [11.93, 12.24, 10.799], [12.319, 15.178, 3.534], [0.919, 6.386, 11.97], [0.068, 8.445, 2.793], [5.347, 8.073, 14.746], [2.595, 12.549, 9.461], [4.095, 4.778, 7.276], [6.434, 7.738, 8.187], [9.474, 7.927, 11.956], [9.653, 5.456, 7.726], [4.775, 13.461, 6.914], [6.747, 9.401, 4.194], [2.854, 6.1, 0.492], [10.648, 4.511, 13.642], [3.862, 2.302, 14.798], [12.618, 3.618, 4.695], [11.367, 0.07, 10.589], [7.628, 9.516, 15.313], [8.799, 1.716, 3.191], [0.204, 13.335, 5.181], [3.413, 10.936, 3.582], [0.644, 0.41, 13.929], [11.921, 7.362, 4.617], [0.41, 14.116, 0.755], [6.948, 1.429, 7.544], [12.421, 5.881, 10.082], [0.825, 11.784, 11.551], [4.798, 1.548, 5.764], [8.071, 5.036, 5.465], [3.195, 0.962, 9.261], [2.244, 8.531, 7.926], [14.465, 5.705, 2.032], [8.638, 13.4, 9.012], [2.767, 14.769, 2.044], [0.798, 4.133, 0.465], [9.939, 9.948, 6.96], [5.639, 10.81, 7.398], [0.998, 4.647, 9.73], [12.42, 13.041, 7.311], [4.029, 6.713, 11.16], [8.079, 13.734, 13.159], [11.51, 10.338, 14.595], [0.979, 1.981, 10.553], [6.553, 5.559, 14.349], [14.36, 13.688, 10.884], [13.003, 3.617, 8.687], [13.751, 5.248, 12.539], [8.456, 8.379, 2.275], [14.201, 9.707, 6.7]]}}, "run_times": ["melt and quench on a learned NEP in LAMMPS, and an anneal on PET-MAD-S 1.6, 6 runs (100 atoms): 786 to 1,283 s each on 4 vCPUs (AMD EPYC).", "r²SCAN+rVV10 relaxation in VASP, 6 runs (100 atoms): 916 to 1,915 s each on 16 vCPUs (AMD EPYC, Intel Xeon).", "r²SCAN response to a field in VASP, 3 runs (100 atoms): 3,107 to 12,221 s each on 16 vCPUs (AMD EPYC, Intel Xeon).", "r²SCAN+rVV10 elastic constants in VASP, 6 runs (100 atoms): 829 to 1,764 s each on 16 vCPUs (AMD EPYC, Intel Xeon).", "HSE06 levels in VASP, 4 runs (100 atoms): 162 to 229 s each on 16 vCPUs (AMD EPYC, Intel Xeon).", "r²SCAN optical spectrum in VASP, 4 runs (100 atoms): 590 to 1,138 s each on 16 vCPUs (AMD EPYC, Intel Xeon).", "r²SCAN response to a field in VASP, with no result: 156 s on 16 vCPUs (AMD EPYC).", "r²SCAN+rVV10 force constants in VASP (100 atoms): 766 s on 16 vCPUs (AMD EPYC)."]}